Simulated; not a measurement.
{"material": "amorphous Ga₀.₆Ta₀.₄O₁.₉ on monolayer MoSe₂", "family": "amorphous insulators on monolayer channels", "design": {"channel": "MoSe2", "host": "Ga", "guest": "Ta", "share": 0.4, "nitrogen": 0}, "what": "one cell of amorphous Ga₀.₆Ta₀.₄O₁.₉", "formula": "Ga23Ta15O72", "method": "Quenched from the melt with the learned potential PET-MAD, which also gave the vibrations, and relaxed with its cell in r²SCAN (our DFT code). The gap with vibrations is from one snapshot, so its difference from the gap at rest is noisy. A gap is at Γ. It passes over one filled level for every 20 anions, and up to as many empty ones that are spread over fewer than ten atoms. The optical permittivity is from r²SCAN in VASP.", "check_against_measurements": {"summary": "This method failed its check, against 20 barriers for holes by photoemission on MoS₂ and WS₂ of one or more layers. A change of insulator was 1.31 eV off (root mean square), where 0.5 was allowed and predicting no change gives 1.28. The values were 1.0 eV off, and the worst, one each of TiO₂ and ZnO, 2.5 eV. Three changes of channel on silica were 0.95 eV off, against 0.57. Six conduction edges by internal photoemission were from 0.4 eV too low to 1.4 eV too high. These figures are from before hydrogen was tethered to the anions in the melt. The channel's gap, which the barrier for electrons subtracts, is unchecked, as are the density, the permittivity and the bonds.", "properties": {}}, "caveats": ["By our own rule, a cell is partly crystallised if its cations' strongest Bragg peak is over half a perfect crystal's. Glassy ones have 0.15 to 0.4 of it, and some lie between.", "The hybrid's gaps of these glasses can miss those of real films by about 2 eV either way. Silica's is 9.9 eV against a measured 8.9 (Afanas'ev and Stesmans, 2000)."], "quench_ps": 14.1, "partly_crystallised": false, "density_g_cm3": 5.684, "optical_permittivity_zz": 3.366, "gap_ev": {"r2scan": 3.663, "hse06": 4.774, "dielectric_dependent_pbe0": 5.984, "dielectric_dependent_pbe0_with_vibrations": 5.77}, "cations": {"Ga": {"anions_around": 4.391, "median_bond_angstrom": 1.882}, "Ta": {"anions_around": 5.467, "median_bond_angstrom": 1.959}}, "largest_force_left_ev_angstrom": 0.054, "structure_from_learned_potential": {"lattice_angstrom": [[11.663, 0.0, 0.0], [0.0, 11.663, 0.0], [0.0, 0.0, 11.663]], "sites_fractional": [["O", 0.2073, 0.2529, 0.6855], ["Ta", 0.3777, 0.7602, 0.3682], ["O", 0.5649, 0.2358, 0.3988], ["O", 0.9602, 0.2189, 0.609], ["O", 0.4489, 0.62, 0.3441], ["Ta", 0.5164, 0.2118, 0.2515], ["Ta", 0.629, 0.7784, 0.9825], ["Ta", 0.618, 0.0233, 0.6356], ["Ga", 0.037, 0.8448, 0.6988], ["O", 0.3711, 0.145, 0.2857], ["Ga", 0.5208, 0.9312, 0.1646], ["O", 0.6087, 0.0272, 0.7958], ["O", 0.0233, 0.4941, 0.4], ["O", 0.6359, 0.8184, 0.1482], ["O", 0.5113, 0.9245, 0.0073], ["O", 0.3664, 0.1965, 0.5132], ["Ga", 0.7642, 0.2862, 0.0991], ["O", 0.7007, 0.2087, 0.2224], ["O", 0.1924, 0.4758, 0.206], ["O", 0.7885, 0.0641, 0.6829], ["Ga", 0.5103, 0.2699, 0.545], ["Ga", 0.7936, 0.5436, 0.087], ["Ga", 0.7567, 0.0013, 0.8412], ["O", 0.0529, 0.3001, 0.2502], ["O", 0.5475, 0.4329, 0.5006], ["O", 0.7981, 0.6507, 0.2158], ["O", 0.0202, 0.6745, 0.2494], ["Ga", 0.1382, 0.7724, 0.2248], ["O", 0.0501, 0.8064, 0.8497], ["O", 0.3972, 0.8234, 0.7313], ["O", 0.3686, 0.1193, 0.8724], ["Ga", 0.9837, 0.4993, 0.9008], ["O", 0.2875, 0.8449, 0.9237], ["O", 0.1794, 0.8273, 0.628], ["O", 0.7898, 0.5237, 0.4094], ["Ta", 0.8025, 0.2297, 0.6514], ["O", 0.7951, 0.9424, 0.2561], ["Ga", 0.9061, 0.5657, 0.306], ["O", 0.6751, 0.2784, 0.9688], ["O", 0.3059, 0.9691, 0.4541], ["Ga", 0.752, 0.7907, 0.2568], ["O", 0.8893, 0.1321, 0.3607], ["O", 0.9133, 0.7844, 0.6216], ["O", 0.4109, 0.5649, 0.7341], ["Ta", 0.2698, 0.1199, 0.411], ["Ga", 0.3747, 0.973, 0.9443], ["Ga", 0.5615, 0.3934, 0.0241], ["Ga", 0.9439, 0.1626, 0.9311], ["O", 0.0151, 0.9986, 0.7091], ["O", 0.2479, 0.0407, 0.6834], ["O", 0.5735, 0.049, 0.2478], ["Ta", 0.7654, 0.7565, 0.5701], ["O", 0.3055, 0.368, 0.8615], ["Ga", 0.0716, 0.5698, 0.1327], ["Ta", 0.1479, 0.4128, 0.3548], ["O", 0.4169, 0.7971, 0.5171], ["O", 0.685, 0.0292, 0.4665], ["O", 0.5759, 0.4386, 0.867], ["O", 0.9322, 0.4877, 0.1598], ["O", 0.7825, 0.315, 0.5029], ["O", 0.4458, 0.2946, 0.6921], ["O", 0.8334, 0.4789, 0.9274], ["O", 0.2491, 0.2873, 0.0927], ["Ta", 0.7442, 0.0742, 0.3264], ["Ga", 0.0719, 0.2822, 0.0954], ["O", 0.4955, 0.7042, 0.9234], ["O", 0.1137, 0.0824, 0.4991], ["O", 0.122, 0.8783, 0.1048], ["O", 0.3141, 0.0453, 0.0754], ["O", 0.4175, 0.8554, 0.2497], ["Ta", 0.1501, 0.7577, 0.9626], ["O", 0.0797, 0.1317, 0.0398], ["Ga", 0.7308, 0.3777, 0.8529], ["Ta", 0.3762, 0.6926, 0.8202], ["O", 0.6613, 0.8598, 0.6306], ["O", 0.4555, 0.0298, 0.6318], ["Ta", 0.1527, 0.3426, 0.8173], ["O", 0.748, 0.7724, 0.4153], ["O", 0.7086, 0.6489, 0.0061], ["O", 0.4322, 0.4804, 0.0471], ["O", 0.4332, 0.3718, 0.2666], ["Ta", 0.087, 0.1257, 0.6533], ["O", 0.2804, 0.4638, 0.4314], ["O", 0.689, 0.4293, 0.1266], ["Ga", 0.3318, 0.4157, 0.1403], ["O", 0.2204, 0.7575, 0.3548], ["Ta", 0.7131, 0.4576, 0.529], ["O", 0.1492, 0.0713, 0.2795], ["O", 0.8381, 0.2541, 0.8087], ["O", 0.7352, 0.3931, 0.6885], ["O", 0.0638, 0.4647, 0.766], ["O", 0.0839, 0.3863, 0.9711], ["Ga", 0.0379, 0.1684, 0.3457], ["Ga", 0.4318, 0.4722, 0.3897], ["Ta", 0.3168, 0.9045, 0.6095], ["Ga", 0.3476, 0.1939, 0.0162], ["O", 0.1976, 0.6774, 0.1075], ["Ga", 0.1613, 0.0316, 0.1253], ["O", 0.2312, 0.6441, 0.8724], ["O", 0.7208, 0.6085, 0.6105], ["O", 0.1626, 0.2608, 0.4196], ["O", 0.8619, 0.0354, 0.9414], ["O", 0.7239, 0.848, 0.8802], ["O", 0.0295, 0.6244, 0.9848], ["Ga", 0.3544, 0.1625, 0.7097], ["O", 0.9096, 0.261, 0.0543], ["O", 0.632, 0.1926, 0.6178], ["Ga", 0.4408, 0.4192, 0.7907], ["O", 0.0615, 0.2016, 0.8257], ["O", 0.4839, 0.2456, 0.0855]]}, "structure_after_r2scan": {"lattice_angstrom": [[11.416, -0.029, 0.049], [-0.029, 11.83, -0.024], [0.049, -0.024, 11.833]], "sites_fractional": [["O", 0.2116, 0.2469, 0.6922], ["Ta", 0.3808, 0.7575, 0.3684], ["O", 0.5688, 0.2302, 0.3965], ["O", 0.9633, 0.216, 0.6169], ["O", 0.4464, 0.6148, 0.3515], ["Ta", 0.512, 0.2126, 0.2516], ["Ta", 0.639, 0.7827, 0.9786], ["Ta", 0.6209, 0.0214, 0.6326], ["Ga", 0.0363, 0.8448, 0.7049], ["O", 0.3658, 0.145, 0.2859], ["Ga", 0.5277, 0.9288, 0.1629], ["O", 0.6026, 0.0231, 0.7918], ["O", 0.0184, 0.4947, 0.3963], ["O", 0.6483, 0.8229, 0.1422], ["O", 0.5166, 0.9234, 0.0077], ["O", 0.3605, 0.2003, 0.5075], ["Ga", 0.7595, 0.2892, 0.0981], ["O", 0.6979, 0.2095, 0.2185], ["O", 0.1919, 0.4769, 0.208], ["O", 0.7874, 0.0662, 0.6833], ["Ga", 0.5084, 0.2636, 0.5418], ["Ga", 0.7916, 0.5463, 0.0861], ["Ga", 0.7538, 0.005, 0.8382], ["O", 0.0493, 0.3045, 0.2413], ["O", 0.5445, 0.4256, 0.501], ["O", 0.7887, 0.6486, 0.2187], ["O", 0.0171, 0.6755, 0.2486], ["Ga", 0.1376, 0.7735, 0.2239], ["O", 0.0535, 0.8033, 0.8525], ["O", 0.3982, 0.8201, 0.7246], ["O", 0.3725, 0.1202, 0.8787], ["Ga", 0.9862, 0.5001, 0.9011], ["O", 0.2932, 0.8454, 0.9236], ["O", 0.1772, 0.8317, 0.6264], ["O", 0.7838, 0.5209, 0.4075], ["Ta", 0.8024, 0.233, 0.6519], ["O", 0.794, 0.9444, 0.2622], ["Ga", 0.9004, 0.5668, 0.3038], ["O", 0.6713, 0.2817, 0.9686], ["O", 0.3073, 0.973, 0.4565], ["Ga", 0.757, 0.7917, 0.2581], ["O", 0.8825, 0.1374, 0.3604], ["O", 0.9137, 0.7813, 0.6275], ["O", 0.4168, 0.5642, 0.7305], ["Ta", 0.2617, 0.1191, 0.414], ["Ga", 0.3789, 0.9739, 0.9453], ["Ga", 0.5586, 0.3946, 0.0213], ["Ga", 0.9403, 0.1644, 0.9325], ["O", 0.0106, 0.9955, 0.7186], ["O", 0.2498, 0.0355, 0.6975], ["O", 0.5708, 0.0493, 0.2456], ["Ta", 0.7668, 0.7547, 0.5688], ["O", 0.3072, 0.3728, 0.8579], ["Ga", 0.0731, 0.572, 0.1332], ["Ta", 0.1417, 0.41, 0.3523], ["O", 0.4181, 0.8013, 0.5133], ["O", 0.6808, 0.0261, 0.4657], ["O", 0.5751, 0.4401, 0.8662], ["O", 0.9305, 0.4916, 0.1588], ["O", 0.7887, 0.3193, 0.5075], ["O", 0.4491, 0.2897, 0.6916], ["O", 0.8328, 0.4783, 0.9278], ["O", 0.2479, 0.2878, 0.0915], ["Ta", 0.7362, 0.0749, 0.3264], ["Ga", 0.0723, 0.283, 0.0895], ["O", 0.5069, 0.7056, 0.9154], ["O", 0.1214, 0.0791, 0.5148], ["O", 0.1215, 0.8779, 0.1062], ["O", 0.3139, 0.0434, 0.0762], ["O", 0.4318, 0.847, 0.2523], ["Ta", 0.1556, 0.7567, 0.9633], ["O", 0.0758, 0.1301, 0.0445], ["Ga", 0.7309, 0.378, 0.8523], ["Ta", 0.3848, 0.6921, 0.8145], ["O", 0.6612, 0.8597, 0.6257], ["O", 0.454, 0.0352, 0.6303], ["Ta", 0.1528, 0.3426, 0.8169], ["O", 0.7613, 0.771, 0.4152], ["O", 0.7257, 0.659, 0.0025], ["O", 0.4309, 0.4819, 0.0508], ["O", 0.4319, 0.3702, 0.2689], ["Ta", 0.0885, 0.1201, 0.6636], ["O", 0.2749, 0.4558, 0.4321], ["O", 0.686, 0.4325, 0.1237], ["Ga", 0.3313, 0.4142, 0.1429], ["O", 0.2205, 0.7626, 0.3524], ["Ta", 0.7117, 0.4575, 0.5304], ["O", 0.1406, 0.0702, 0.28], ["O", 0.8333, 0.2547, 0.8086], ["O", 0.7332, 0.3941, 0.6888], ["O", 0.0632, 0.4622, 0.7651], ["O", 0.0859, 0.3864, 0.9684], ["Ga", 0.0295, 0.1756, 0.3296], ["Ga", 0.4298, 0.4682, 0.3921], ["Ta", 0.3179, 0.9073, 0.6087], ["Ga", 0.3479, 0.1903, 0.0214], ["O", 0.2003, 0.6799, 0.1088], ["Ga", 0.1572, 0.0298, 0.1272], ["O", 0.2396, 0.6453, 0.8748], ["O", 0.7185, 0.6084, 0.6069], ["O", 0.1474, 0.2569, 0.415], ["O", 0.8505, 0.0432, 0.9452], ["O", 0.7311, 0.8515, 0.8735], ["O", 0.0343, 0.6222, 0.9852], ["Ga", 0.3587, 0.1578, 0.7196], ["O", 0.9076, 0.266, 0.0502], ["O", 0.6331, 0.1898, 0.6129], ["Ga", 0.4437, 0.4179, 0.7829], ["O", 0.0621, 0.1997, 0.831], ["O", 0.4824, 0.2476, 0.0892]]}, "run_times": ["r²SCAN and HSE06 on the channel in our DFT code, 2 runs (3 to 12 atoms): 10 to 58 s each on 16 vCPUs (AMD EPYC).", "melt, quench and vibrations of the glass with PET-MAD, 6 runs (110 atoms): 1,133 to 1,298 s each on 4 vCPUs (Intel Xeon).", "r²SCAN relaxation of the glass in our DFT code, 6 runs (110 atoms): 248 to 396 s each on 16 vCPUs (AMD EPYC, Intel Xeon).", "levels of the glass in our DFT code, once with HSE06 and twice with dielectric-dependent PBE0, 6 runs (110 atoms): 344 to 570 s each on 16 vCPUs (AMD EPYC).", "melt and quench of the film with PET-MAD, 16 runs (140 atoms): 1,173 to 3,253 s each on 4 vCPUs (AMD EPYC, Intel Xeon).", "relaxation of the sheet on the film with PET-MAD and D3, 16 runs (176 atoms): 311 to 1,115 s each on 4 vCPUs (AMD EPYC, Intel Xeon).", "r²SCAN+rVV10 relaxation of the stack in our DFT code, 16 runs (176 atoms): 82 to 268 s each on 16 vCPUs (AMD EPYC, Intel Xeon)."]}